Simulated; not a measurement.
{"formula": "RbTl(SO4)2", "space_group": "R32", "property": "electronic permittivity and Born charges", "method": {"name": "HSE06 perturbation theory, with the ions held, on the structure from r²SCAN", "program": "dft", "known_error": "In our tests of HSE06 on 19 crystals without moments, the electronic permittivity was typically 2% from the measured one, and at worst 35% too low."}, "notes": ["The indices and the reflectance, at normal incidence, hold well below the gap and above the vibrations, and the polarisability is by Clausius and Mossotti's relation. A single permittivity is a mean over directions, and the single index and the reflectance follow from the mean electronic permittivity. The principal indices are listed lowest first, and the birefringence is their spread.", "Tensors have x along a and y in the plane of a and b, and a Born tensor is that of the atom at its site's listed position, with a row for each direction of the field. An element's sites are numbered in the structure's order.", "The values leave out spin–orbit coupling.", "The remaining notes are on the crystal's structure and ground state.", "A real form can lie above another if it is made at high pressure or temperature. DFT can also misrank two forms, as r²SCAN puts rutile above anatase, and hcp Co above bcc.", "The gap in r²SCAN is typically 20 to 30% too narrow, by our tests."], "caution": "Some of these results are doubtful; see the notes after them.", "values": {"electronic_permittivity": 2.73, "refractive_index": 1.65, "principal_refractive_indices": [1.642, 1.658, 1.658], "birefringence": 0.016, "reflectance_below_the_gap": 0.061, "electronic_polarisability_Å3_per_formula_unit": 15.7, "electronic_permittivity_tensor": [[2.75, 0, 0], [0, 2.75, 0], [0, 0, 2.7]], "born_charges_e": [{"site": "Rb", "mean": 1.32, "tensor": [[1.25, 0, 0], [0, 1.25, 0], [0, 0, 1.45]]}, {"site": "Tl", "mean": 3.58, "tensor": [[3.82, 0, 0], [0, 3.82, 0], [0, 0, 3.08]]}, {"site": "S", "mean": 3.97, "tensor": [[4.17, -1.0, 0], [1.0, 4.17, 0], [0, 0, 3.56]]}, {"site": "O1", "mean": -1.46, "tensor": [[-1.09, 0.13, 0], [-0.13, -1.09, 0], [0, 0, -2.2]]}, {"site": "O2", "mean": -1.65, "tensor": [[-1.85, 1.01, 0.66], [0.63, -1.9, -0.52], [0.55, -0.48, -1.21]]}]}, "structure": {"cell": {"a": 4.903, "c": 25.857}, "sites": [["Rb", "3a", 0, 0, 0], ["Tl", "3b", 0, 0, 0.5], ["S", "6c", 0, 0, 0.2415], ["O", "6c", 0, 0, 0.2976], ["O", "18f", 0.0052, 0.7159, 0.2219]], "relaxed_in": "r²SCAN", "starting_structure": "a calculated one from the Materials Project"}, "ground_state": {"method": "r²SCAN", "program": "dft", "energy_above_hull_meV_per_atom": 13, "magnetic_order": "none"}, "notes_on_the_results": {"notes": ["The structure's stability wasn't tested in HSE06. In r²SCAN a vibration at Γ is imaginary, at 57i cm⁻¹.", "The remaining notes are on the crystal's structure and ground state.", "The crystal lies 13 meV per atom above another structure of this formula, one from OQMD in space group C2."]}, "run_times": {"this_property": ["HSE06 single point (12 atoms, 32 k-points): 13 s on 16 vCPUs (AMD EPYC).", "HSE06 DFPT permittivity and Born charges with their ground state (12 atoms, 32 k-points, further k-points of its own for the field's response): 48 s on 16 vCPUs (AMD EPYC).", "Together these used 16 vCPU-minutes."]}}